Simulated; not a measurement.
{"material": "amorphous Ga₀.₆Hf₀.₄O₁.₇ on 4H-SiC", "family": "amorphous insulators on GaN and silicon carbide", "design": {"channel": "4H-SiC", "host": "Ga", "guest": "Hf", "share": 0.4, "nitrogen": 0}, "what": "one periodic stack of amorphous Ga₀.₆Hf₀.₄O₁.₇ and 4H-SiC(0001), with two interfaces", "formula": "Ga24Hf16C120H24O80Si120", "method": "Quenched from the melt with the learned potential PET-MAD, and partly relaxed in r²SCAN with the channel's inner planes held. The barriers use this stack's line-up, HSE06 edges for the channel, and dielectric-dependent PBE0 edges for the vibrating glass. The channel is two mirrored halves, whose backs are capped with hydrogen and face each other across a gap.", "check_against_measurements": {"summary": "Barriers for holes were compared with 18 photoemission values from three groups, mostly of simple oxides on GaN. A change of insulator within one group's values was 0.63 eV off, against 1.03 eV for predicting no change, but among the metal oxides alone it was hardly better than predicting no change. Barriers for electrons failed the same check (1.6 eV off, no better than no change), and oxynitrides, the interface's own dipole and the other properties are unchecked.", "properties": {"barrier for holes": {"bar": "missed, with an error in a change of 0.63 eV, where 0.5 was allowed and predicting no change gives 1.03", "least_change_taken_as_resolved": "0.65 eV"}}, "failed": {"barrier for electrons": "an error in a change of 1.63 eV, against a bar of 0.50 and 1.60 for predicting no change"}}, "known_limit": "Against 12 measured cases on GaN and SiC, ten of this method's conduction edges were within about 0.8 eV, as often high as low. MgO's was about 3 eV too low, and that of an oxide of Al and Ti 1.5 eV too high. So a change in the barrier for electrons between insulators was no better than predicting none.", "caveats": ["By our own rule, a cell is partly crystallised if its cations' strongest Bragg peak is over half a perfect crystal's. Glassy ones have 0.15 to 0.4 of it, and some lie between.", "The hybrid's gaps of these glasses can miss those of real films by about 2 eV either way. Silica's is 9.9 eV against a measured 8.9 (Afanas'ev and Stesmans, 2000), and MgO's barriers on GaN are 2.3 eV for holes and 0.1 for electrons, against a measured 1.2 and 2.8 (Supardan and colleagues, 2019)."], "quench_ps": 13.8, "partly_crystallised": false, "strongest_bragg_peak_of_the_cations": 0.257, "barriers_ev": {"electrons": 0.06, "holes": 2.132}, "r2scan_gap_at_one_k_point_ev": 2.733, "largest_force_left_ev_angstrom": 0.117, "structure_from_learned_potential": {"lattice_angstrom": [[9.228, 5.328, 0.0], [-9.228, 5.328, 0.0], [0.0, 0.0, 45.749]], "sites_fractional": [["Si", 0.9943, 0.4984, 0.5986], ["Si", 0.1671, 0.8352, 0.6001], ["Si", 0.0028, 0.0017, 0.5981], ["Si", 0.1666, 0.3374, 0.5986], ["Si", 0.3298, 0.666, 0.5983], ["Si", 0.3377, 0.1719, 0.5989], ["Si", 0.504, 0.5076, 0.6005], ["Si", 0.6666, 0.8345, 0.5992], ["Si", 0.4991, 0.9987, 0.6004], ["Si", 0.6658, 0.3374, 0.6004], ["Si", 0.837, 0.6705, 0.5967], ["Si", 0.8338, 0.1664, 0.6005], ["C", 0.1627, 0.667, 0.5854], ["C", 0.3344, 0.002, 0.5862], ["C", 0.1688, 0.1704, 0.5856], ["C", 0.3344, 0.5014, 0.5854], ["C", 0.4986, 0.8334, 0.5855], ["C", 0.502, 0.3381, 0.5859], ["C", 0.6686, 0.6699, 0.585], ["C", 0.8351, 0.0017, 0.5856], ["C", 0.6663, 0.1683, 0.5872], ["C", 0.8306, 0.4992, 0.5849], ["C", 0.0044, 0.8378, 0.5844], ["C", 0.9986, 0.3336, 0.5855], ["Si", 0.1657, 0.6669, 0.5441], ["Si", 0.3336, 0.0001, 0.5445], ["Si", 0.1671, 0.1673, 0.544], ["Si", 0.3337, 0.5001, 0.5441], ["Si", 0.4997, 0.8334, 0.5442], ["Si", 0.5006, 0.3344, 0.5444], ["Si", 0.6665, 0.6671, 0.544], ["Si", 0.8336, 0.0003, 0.5442], ["Si", 0.6665, 0.167, 0.5449], ["Si", 0.8324, 0.4992, 0.5438], ["Si", 0.0012, 0.8344, 0.5436], ["Si", 0.9995, 0.3331, 0.5441], ["C", 0.1667, 0.5, 0.5303], ["C", 0.3333, 0.8333, 0.5303], ["C", 0.1667, 1.0, 0.5303], ["C", 0.3333, 0.3333, 0.5303], ["C", 0.5, 0.6667, 0.5303], ["C", 0.5, 0.1667, 0.5303], ["C", 0.6667, 0.5, 0.5303], ["C", 0.8333, 0.8333, 0.5303], ["C", 0.6667, 1.0, 0.5303], ["C", 0.8333, 0.3333, 0.5303], ["C", 0.0, 0.6667, 0.5303], ["C", 0.0, 0.1667, 0.5303], ["Si", 0.1667, 0.5, 0.4889], ["Si", 0.3333, 0.8333, 0.4889], ["Si", 0.1667, 1.0, 0.4889], ["Si", 0.3333, 0.3333, 0.4889], ["Si", 0.5, 0.6667, 0.4889], ["Si", 0.5, 0.1667, 0.4889], ["Si", 0.6667, 0.5, 0.4889], ["Si", 0.8333, 0.8333, 0.4889], ["Si", 0.6667, 1.0, 0.4889], ["Si", 0.8333, 0.3333, 0.4889], ["Si", 0.0, 0.6667, 0.4889], ["Si", 0.0, 0.1667, 0.4889], ["C", 0.1667, 0.6667, 0.4751], ["C", 0.3333, 0.0, 0.4751], ["C", 0.1667, 0.1667, 0.4751], ["C", 0.3333, 0.5, 0.4751], ["C", 0.5, 0.8333, 0.4751], ["C", 0.5, 0.3333, 0.4751], ["C", 0.6667, 0.6667, 0.4751], ["C", 0.8333, 0.0, 0.4751], ["C", 0.6667, 0.1667, 0.4751], ["C", 0.8333, 0.5, 0.4751], ["C", 0.0, 0.8333, 0.4751], ["C", 0.0, 0.3333, 0.4751], ["Si", 0.1667, 0.6667, 0.4339], ["Si", 0.3333, 0.0, 0.4339], ["Si", 0.1667, 0.1667, 0.4339], ["Si", 0.3333, 0.5, 0.4339], ["Si", 0.5, 0.8333, 0.4339], ["Si", 0.5, 0.3333, 0.4339], ["Si", 0.6667, 0.6667, 0.4339], ["Si", 0.8333, 0.0, 0.4339], ["Si", 0.6667, 0.1667, 0.4339], ["Si", 0.8333, 0.5, 0.4339], ["Si", 0.0, 0.8333, 0.4339], ["Si", 0.0, 0.3333, 0.4339], ["C", 1.0, 0.5, 0.4203], ["C", 0.1667, 0.8333, 0.4203], ["C", 0.0, 0.0, 0.4203], ["C", 0.1667, 0.3333, 0.4203], ["C", 0.3333, 0.6667, 0.4203], ["C", 0.3333, 0.1667, 0.4203], ["C", 0.5, 0.5, 0.4203], ["C", 0.6667, 0.8333, 0.4203], ["C", 0.5, 1.0, 0.4203], ["C", 0.6667, 0.3333, 0.4203], ["C", 0.8333, 0.6667, 0.4203], ["C", 0.8333, 0.1667, 0.4203], ["Si", 1.0, 0.5, 0.3789], ["Si", 0.1667, 0.8333, 0.3789], ["Si", 0.0, 0.0, 0.3789], ["Si", 0.1667, 0.3333, 0.3789], ["Si", 0.3333, 0.6667, 0.3789], ["Si", 0.3333, 0.1667, 0.3789], ["Si", 0.5, 0.5, 0.3789], ["Si", 0.6667, 0.8333, 0.3789], ["Si", 0.5, 1.0, 0.3789], ["Si", 0.6667, 0.3333, 0.3789], ["Si", 0.8333, 0.6667, 0.3789], ["Si", 0.8333, 0.1667, 0.3789], ["C", 0.1667, 0.6667, 0.3651], ["C", 0.3333, 0.0, 0.3651], ["C", 0.1667, 0.1667, 0.3651], ["C", 0.3333, 0.5, 0.3651], ["C", 0.5, 0.8333, 0.3651], ["C", 0.5, 0.3333, 0.3651], ["C", 0.6667, 0.6667, 0.3651], ["C", 0.8333, 0.0, 0.3651], ["C", 0.6667, 0.1667, 0.3651], ["C", 0.8333, 0.5, 0.3651], ["C", 0.0, 0.8333, 0.3651], ["C", 0.0, 0.3333, 0.3651], ["H", 0.1667, 0.6667, 0.3417], ["H", 0.3333, 0.0, 0.3417], ["H", 0.1667, 0.1667, 0.3417], ["H", 0.3333, 0.5, 0.3417], ["H", 0.5, 0.8333, 0.3417], ["H", 0.5, 0.3333, 0.3417], ["H", 0.6667, 0.6667, 0.3417], ["H", 0.8333, 0.0, 0.3417], ["H", 0.6667, 0.1667, 0.3417], ["H", 0.8333, 0.5, 0.3417], ["H", 0.0, 0.8333, 0.3417], ["H", 0.0, 0.3333, 0.3417], ["Si", 0.9964, 0.4995, 0.9998], ["Si", 0.1657, 0.8333, 0.0001], ["Si", 0.9983, 0.0053, 0.9993], ["Si", 0.1662, 0.3364, 0.0007], ["Si", 0.3345, 0.6655, 0.0008], ["Si", 0.3266, 0.1632, 0.9989], ["Si", 0.4963, 0.4965, 0.0011], ["Si", 0.6674, 0.8325, 0.9997], ["Si", 0.493, 0.9965, 0.9997], ["Si", 0.6636, 0.3303, 0.9994], ["Si", 0.8312, 0.6662, 0.9986], ["Si", 0.8247, 0.161, 0.9995], ["C", 0.1655, 0.6661, 0.0138], ["C", 0.3298, 0.9994, 0.0137], ["C", 0.1647, 0.1678, 0.0139], ["C", 0.3324, 0.4999, 0.0147], ["C", 0.5006, 0.8337, 0.0131], ["C", 0.4958, 0.3289, 0.013], ["C", 0.6647, 0.6655, 0.0137], ["C", 0.8308, 0.9993, 0.0136], ["C", 0.6617, 0.1633, 0.0137], ["C", 0.83, 0.4992, 0.0131], ["C", 0.9986, 0.8354, 0.0121], ["C", 0.9941, 0.3302, 0.0126], ["Si", 0.1664, 0.6666, 0.055], ["Si", 0.3328, 0.0002, 0.055], ["Si", 0.1664, 0.1666, 0.055], ["Si", 0.3332, 0.5001, 0.0555], ["Si", 0.5005, 0.8336, 0.0548], ["Si", 0.4991, 0.3322, 0.0547], ["Si", 0.6665, 0.6667, 0.0549], ["Si", 0.8329, 1.0, 0.055], ["Si", 0.6658, 0.166, 0.0549], ["Si", 0.8326, 0.4999, 0.0546], ["Si", 0.9996, 0.8337, 0.0544], ["Si", 0.9985, 0.3325, 0.0546], ["C", 0.1667, 0.5, 0.0687], ["C", 0.3333, 0.8333, 0.0687], ["C", 0.1667, 1.0, 0.0687], ["C", 0.3333, 0.3333, 0.0687], ["C", 0.5, 0.6667, 0.0687], ["C", 0.5, 0.1667, 0.0687], ["C", 0.6667, 0.5, 0.0687], ["C", 0.8333, 0.8333, 0.0687], ["C", 0.6667, 1.0, 0.0687], ["C", 0.8333, 0.3333, 0.0687], ["C", 0.0, 0.6667, 0.0687], ["C", 0.0, 0.1667, 0.0687], ["Si", 0.1667, 0.5, 0.1101], ["Si", 0.3333, 0.8333, 0.1101], ["Si", 0.1667, 1.0, 0.1101], ["Si", 0.3333, 0.3333, 0.1101], ["Si", 0.5, 0.6667, 0.1101], ["Si", 0.5, 0.1667, 0.1101], ["Si", 0.6667, 0.5, 0.1101], ["Si", 0.8333, 0.8333, 0.1101], ["Si", 0.6667, 1.0, 0.1101], ["Si", 0.8333, 0.3333, 0.1101], ["Si", 0.0, 0.6667, 0.1101], ["Si", 0.0, 0.1667, 0.1101], ["C", 0.1667, 0.6667, 0.1239], ["C", 0.3333, 0.0, 0.1239], ["C", 0.1667, 0.1667, 0.1239], ["C", 0.3333, 0.5, 0.1239], ["C", 0.5, 0.8333, 0.1239], ["C", 0.5, 0.3333, 0.1239], ["C", 0.6667, 0.6667, 0.1239], ["C", 0.8333, 0.0, 0.1239], ["C", 0.6667, 0.1667, 0.1239], ["C", 0.8333, 0.5, 0.1239], ["C", 0.0, 0.8333, 0.1239], ["C", 0.0, 0.3333, 0.1239], ["Si", 0.1667, 0.6667, 0.1651], ["Si", 0.3333, 0.0, 0.1651], ["Si", 0.1667, 0.1667, 0.1651], ["Si", 0.3333, 0.5, 0.1651], ["Si", 0.5, 0.8333, 0.1651], ["Si", 0.5, 0.3333, 0.1651], ["Si", 0.6667, 0.6667, 0.1651], ["Si", 0.8333, 0.0, 0.1651], ["Si", 0.6667, 0.1667, 0.1651], ["Si", 0.8333, 0.5, 0.1651], ["Si", 0.0, 0.8333, 0.1651], ["Si", 0.0, 0.3333, 0.1651], ["C", 1.0, 0.5, 0.1787], ["C", 0.1667, 0.8333, 0.1787], ["C", 0.0, 0.0, 0.1787], ["C", 0.1667, 0.3333, 0.1787], ["C", 0.3333, 0.6667, 0.1787], ["C", 0.3333, 0.1667, 0.1787], ["C", 0.5, 0.5, 0.1787], ["C", 0.6667, 0.8333, 0.1787], ["C", 0.5, 1.0, 0.1787], ["C", 0.6667, 0.3333, 0.1787], ["C", 0.8333, 0.6667, 0.1787], ["C", 0.8333, 0.1667, 0.1787], ["Si", 1.0, 0.5, 0.2201], ["Si", 0.1667, 0.8333, 0.2201], ["Si", 0.0, 0.0, 0.2201], ["Si", 0.1667, 0.3333, 0.2201], ["Si", 0.3333, 0.6667, 0.2201], ["Si", 0.3333, 0.1667, 0.2201], ["Si", 0.5, 0.5, 0.2201], ["Si", 0.6667, 0.8333, 0.2201], ["Si", 0.5, 1.0, 0.2201], ["Si", 0.6667, 0.3333, 0.2201], ["Si", 0.8333, 0.6667, 0.2201], ["Si", 0.8333, 0.1667, 0.2201], ["C", 0.1667, 0.6667, 0.2339], ["C", 0.3333, 0.0, 0.2339], ["C", 0.1667, 0.1667, 0.2339], ["C", 0.3333, 0.5, 0.2339], ["C", 0.5, 0.8333, 0.2339], ["C", 0.5, 0.3333, 0.2339], ["C", 0.6667, 0.6667, 0.2339], ["C", 0.8333, 0.0, 0.2339], ["C", 0.6667, 0.1667, 0.2339], ["C", 0.8333, 0.5, 0.2339], ["C", 0.0, 0.8333, 0.2339], ["C", 0.0, 0.3333, 0.2339], ["H", 0.1667, 0.6667, 0.2573], ["H", 0.3333, 0.0, 0.2573], ["H", 0.1667, 0.1667, 0.2573], ["H", 0.3333, 0.5, 0.2573], ["H", 0.5, 0.8333, 0.2573], ["H", 0.5, 0.3333, 0.2573], ["H", 0.6667, 0.6667, 0.2573], ["H", 0.8333, 0.0, 0.2573], ["H", 0.6667, 0.1667, 0.2573], ["H", 0.8333, 0.5, 0.2573], ["H", 0.0, 0.8333, 0.2573], ["H", 0.0, 0.3333, 0.2573], ["O", 0.8088, 0.81, 0.8049], ["Ga", 0.8213, 0.4675, 0.6672], ["O", 0.2405, 0.4508, 0.6895], ["Ga", 0.0906, 0.6866, 0.8814], ["O", 0.3873, 0.0583, 0.684], ["O", 0.6988, 0.2954, 0.6885], ["O", 0.8375, 0.9151, 0.6809], ["O", 0.3819, 0.9901, 0.7992], ["O", 0.1792, 0.6059, 0.7397], ["O", 0.2298, 0.8103, 0.9108], ["O", 0.9982, 0.5521, 0.6878], ["O", 0.177, 0.831, 0.9638], ["O", 0.3089, 0.1939, 0.7393], ["O", 0.6902, 0.2595, 0.8322], ["Ga", 0.3145, 0.3308, 0.709], ["O", 0.178, 0.3471, 0.9655], ["O", 0.8099, 0.917, 0.7449], ["Hf", 0.938, 0.8193, 0.6648], ["O", 0.6683, 0.8393, 0.6345], ["Ga", 0.4879, 0.6938, 0.7799], ["O", 0.6848, 0.8343, 0.9632], ["O", 0.6306, 0.9882, 0.9041], ["O", 0.2866, 0.1931, 0.8139], ["O", 0.7599, 0.2685, 0.9037], ["O", 0.4583, 0.1456, 0.9159], ["Hf", 0.0763, 0.7001, 0.7236], ["Ga", 0.4806, 0.3176, 0.8997], ["O", 0.3725, 0.4681, 0.7397], ["O", 0.8175, 0.5592, 0.8134], ["Hf", 0.3468, 0.6225, 0.7183], ["O", 0.8345, 0.1595, 0.6362], ["O", 0.4871, 0.7915, 0.7444], ["Ga", 0.826, 0.7771, 0.7634], ["O", 0.4961, 0.4946, 0.9653], ["O", 0.9638, 0.7651, 0.8838], ["O", 0.5228, 0.6701, 0.9129], ["Hf", 0.4718, 0.1814, 0.8222], ["O", 0.07, 0.0905, 0.8605], ["O", 0.9007, 0.1299, 0.803], ["Ga", 0.518, 0.2395, 0.6678], ["O", 0.7498, 0.9877, 0.8508], ["O", 0.5104, 0.5236, 0.6355], ["O", 0.6276, 0.6373, 0.7699], ["O", 0.259, 0.9005, 0.7372], ["O", 0.6723, 0.0146, 0.6955], ["O", 0.5772, 0.1175, 0.745], ["Hf", 0.6479, 0.5796, 0.8119], ["Ga", 0.752, 0.9443, 0.8102], ["Ga", 0.9588, 0.3371, 0.9003], ["O", 0.4792, 0.9953, 0.9638], ["O", 0.9794, 0.4839, 0.6347], ["Ga", 0.9978, 0.9483, 0.8898], ["O", 0.4773, 0.3753, 0.686], ["O", 0.3074, 0.6743, 0.7961], ["O", 0.0959, 0.5278, 0.9052], ["O", 0.5667, 0.8824, 0.7977], ["O", 0.3362, 0.6644, 0.9651], ["O", 0.8932, 0.2655, 0.738], ["Ga", 0.9699, 0.2722, 0.7724], ["O", 0.4944, 0.992, 0.6365], ["Hf", 0.1549, 0.5336, 0.6623], ["O", 0.4541, 0.2883, 0.8592], ["Hf", 0.1743, 0.2142, 0.9352], ["Ga", 0.7005, 0.867, 0.7126], ["O", 0.1789, 0.1576, 0.6903], ["Hf", 0.8838, 0.4381, 0.8304], ["O", 0.9108, 0.277, 0.8604], ["O", 0.9867, 0.1906, 0.917], ["O", 0.1779, 0.3597, 0.8409], ["O", 0.1604, 0.3348, 0.6352], ["O", 0.7753, 0.6128, 0.681], ["O", 0.8189, 0.8823, 0.909], ["Ga", 0.2136, 0.4769, 0.807], ["Ga", 0.2782, 0.9839, 0.9336], ["O", 0.7949, 0.1354, 0.9628], ["Hf", 0.3497, 0.3212, 0.7757], ["Ga", 0.835, 0.0044, 0.9407], ["Ga", 0.2643, 0.2556, 0.8542], ["O", 0.5529, 0.6913, 0.6963], ["O", 0.0128, 0.424, 0.8008], ["Ga", 0.1771, 0.1829, 0.6513], ["O", 0.8925, 0.5165, 0.8705], ["O", 0.1643, 0.7078, 0.8451], ["Ga", 0.724, 0.187, 0.7179], ["O", 0.8217, 0.6667, 0.9633], ["O", 0.0218, 0.0064, 0.6349], ["Hf", 0.434, 0.9409, 0.7603], ["O", 0.0882, 0.8624, 0.6949], ["O", 0.4553, 0.7472, 0.855], ["O", 0.6502, 0.4934, 0.9083], ["O", 0.0057, 0.5116, 0.9643], ["Hf", 0.1781, 0.6529, 0.9421], ["O", 0.6693, 0.6539, 0.8561], ["O", 0.3071, 0.6545, 0.6336], ["Hf", 0.6305, 0.1519, 0.9376], ["Ga", 0.9923, 0.1872, 0.8393], ["Hf", 0.6447, 0.6368, 0.9402], ["Ga", 0.5845, 0.5684, 0.6724], ["Hf", 0.681, 0.1207, 0.8682], ["O", 0.6635, 0.3509, 0.6371], ["Ga", 0.7817, 0.6012, 0.878], ["O", 0.9353, 0.705, 0.7496], ["O", 0.169, 0.8383, 0.6365], ["O", 0.8604, 0.6797, 0.6314], ["Hf", 0.3624, 0.8232, 0.83], ["O", 0.2814, 0.7312, 0.6857], ["O", 0.3399, 0.1836, 0.6352], ["Ga", 0.7405, 0.9979, 0.6587], ["O", 0.1467, 0.0264, 0.9158], ["O", 0.4761, 0.0263, 0.8522], ["O", 0.5448, 0.3589, 0.7952], ["O", 0.1625, 0.3248, 0.7785], ["Ga", 0.246, 0.0381, 0.7119], ["O", 0.662, 0.3123, 0.964], ["O", 0.301, 0.147, 0.9629], ["O", 0.3062, 0.3164, 0.9012], ["Ga", 0.3336, 0.8921, 0.6608], ["O", 0.9964, 0.033, 0.9636], ["O", 0.4174, 0.5139, 0.8034], ["Hf", 0.6158, 0.8015, 0.8813]]}, "structure_after_r2scan": {"lattice_angstrom": [[9.228, 5.328, 0.0], [-9.228, 5.328, 0.0], [0.0, 0.0, 45.749]], "sites_fractional": [["Si", 0.9952, 0.498, 0.5988], ["Si", 0.1664, 0.8338, 0.5998], ["Si", 0.0035, 0.0004, 0.5979], ["Si", 0.167, 0.3355, 0.5987], ["Si", 0.3306, 0.6653, 0.5981], ["Si", 0.3383, 0.1703, 0.5988], ["Si", 0.5053, 0.5057, 0.6007], ["Si", 0.6661, 0.8334, 0.5991], ["Si", 0.4988, 0.9976, 0.6], ["Si", 0.6666, 0.3352, 0.6003], ["Si", 0.8357, 0.6696, 0.5962], ["Si", 0.8345, 0.1644, 0.6006], ["C", 0.1633, 0.6662, 0.5854], ["C", 0.3338, 0.0005, 0.586], ["C", 0.1694, 0.1694, 0.5856], ["C", 0.335, 0.5003, 0.5858], ["C", 0.4985, 0.8324, 0.5854], ["C", 0.5027, 0.3367, 0.586], ["C", 0.6675, 0.6687, 0.5848], ["C", 0.8354, 0.0002, 0.5856], ["C", 0.6672, 0.1667, 0.5872], ["C", 0.8314, 0.4985, 0.585], ["C", 0.0042, 0.8363, 0.5843], ["C", 0.9992, 0.3329, 0.5858], ["Si", 0.1657, 0.6667, 0.5441], ["Si", 0.3333, 0.9997, 0.5444], ["Si", 0.1672, 0.1673, 0.544], ["Si", 0.334, 0.4999, 0.5443], ["Si", 0.4996, 0.8331, 0.5442], ["Si", 0.5009, 0.3342, 0.5444], ["Si", 0.6662, 0.6669, 0.5439], ["Si", 0.8336, 0.9999, 0.5442], ["Si", 0.6667, 0.1666, 0.5449], ["Si", 0.8325, 0.4988, 0.5439], ["Si", 0.0013, 0.8342, 0.5435], ["Si", 0.9996, 0.333, 0.5442], ["C", 0.1667, 0.5, 0.5303], ["C", 0.3333, 0.8333, 0.5303], ["C", 0.1667, 1.0, 0.5303], ["C", 0.3333, 0.3333, 0.5303], ["C", 0.5, 0.6667, 0.5303], ["C", 0.5, 0.1667, 0.5303], ["C", 0.6667, 0.5, 0.5303], ["C", 0.8333, 0.8333, 0.5303], ["C", 0.6667, 1.0, 0.5303], ["C", 0.8333, 0.3333, 0.5303], ["C", 0.0, 0.6667, 0.5303], ["C", 0.0, 0.1667, 0.5303], ["Si", 0.1667, 0.5, 0.4889], ["Si", 0.3333, 0.8333, 0.4889], ["Si", 0.1667, 1.0, 0.4889], ["Si", 0.3333, 0.3333, 0.4889], ["Si", 0.5, 0.6667, 0.4889], ["Si", 0.5, 0.1667, 0.4889], ["Si", 0.6667, 0.5, 0.4889], ["Si", 0.8333, 0.8333, 0.4889], ["Si", 0.6667, 1.0, 0.4889], ["Si", 0.8333, 0.3333, 0.4889], ["Si", 0.0, 0.6667, 0.4889], ["Si", 0.0, 0.1667, 0.4889], ["C", 0.1667, 0.6667, 0.4751], ["C", 0.3333, 0.0, 0.4751], ["C", 0.1667, 0.1667, 0.4751], ["C", 0.3333, 0.5, 0.4751], ["C", 0.5, 0.8333, 0.4751], ["C", 0.5, 0.3333, 0.4751], ["C", 0.6667, 0.6667, 0.4751], ["C", 0.8333, 0.0, 0.4751], ["C", 0.6667, 0.1667, 0.4751], ["C", 0.8333, 0.5, 0.4751], ["C", 0.0, 0.8333, 0.4751], ["C", 0.0, 0.3333, 0.4751], ["Si", 0.1667, 0.6667, 0.4339], ["Si", 0.3333, 0.0, 0.4339], ["Si", 0.1667, 0.1667, 0.4339], ["Si", 0.3333, 0.5, 0.4339], ["Si", 0.5, 0.8333, 0.4339], ["Si", 0.5, 0.3333, 0.4339], ["Si", 0.6667, 0.6667, 0.4339], ["Si", 0.8333, 0.0, 0.4339], ["Si", 0.6667, 0.1667, 0.4339], ["Si", 0.8333, 0.5, 0.4339], ["Si", 0.0, 0.8333, 0.4339], ["Si", 0.0, 0.3333, 0.4339], ["C", 1.0, 0.5, 0.4203], ["C", 0.1667, 0.8333, 0.4203], ["C", 0.0, 0.0, 0.4203], ["C", 0.1667, 0.3333, 0.4203], ["C", 0.3333, 0.6667, 0.4203], ["C", 0.3333, 0.1667, 0.4203], ["C", 0.5, 0.5, 0.4203], ["C", 0.6667, 0.8333, 0.4203], ["C", 0.5, 1.0, 0.4203], ["C", 0.6667, 0.3333, 0.4203], ["C", 0.8333, 0.6667, 0.4203], ["C", 0.8333, 0.1667, 0.4203], ["Si", 1.0, 0.5, 0.3789], ["Si", 0.1667, 0.8333, 0.3789], ["Si", 0.0, 0.0, 0.3789], ["Si", 0.1667, 0.3333, 0.3789], ["Si", 0.3333, 0.6667, 0.3789], ["Si", 0.3333, 0.1667, 0.3789], ["Si", 0.5, 0.5, 0.3789], ["Si", 0.6667, 0.8333, 0.3789], ["Si", 0.5, 1.0, 0.3789], ["Si", 0.6667, 0.3333, 0.3789], ["Si", 0.8333, 0.6667, 0.3789], ["Si", 0.8333, 0.1667, 0.3789], ["C", 0.1667, 0.6667, 0.3651], ["C", 0.3333, 0.0, 0.3651], ["C", 0.1667, 0.1667, 0.3651], ["C", 0.3333, 0.5, 0.3651], ["C", 0.5, 0.8333, 0.3651], ["C", 0.5, 0.3333, 0.3651], ["C", 0.6667, 0.6667, 0.3651], ["C", 0.8333, 0.0, 0.3651], ["C", 0.6667, 0.1667, 0.3651], ["C", 0.8333, 0.5, 0.3651], ["C", 0.0, 0.8333, 0.3651], ["C", 0.0, 0.3333, 0.3651], ["H", 0.1667, 0.6667, 0.3417], ["H", 0.3333, 0.0, 0.3417], ["H", 0.1667, 0.1667, 0.3417], ["H", 0.3333, 0.5, 0.3417], ["H", 0.5, 0.8333, 0.3417], ["H", 0.5, 0.3333, 0.3417], ["H", 0.6667, 0.6667, 0.3417], ["H", 0.8333, 0.0, 0.3417], ["H", 0.6667, 0.1667, 0.3417], ["H", 0.8333, 0.5, 0.3417], ["H", 0.0, 0.8333, 0.3417], ["H", 0.0, 0.3333, 0.3417], ["Si", 0.9982, 0.4993, 0.9999], ["Si", 0.1673, 0.8327, 0.0002], ["Si", 0.0002, 0.0046, 0.9994], ["Si", 0.1679, 0.3356, 0.0006], ["Si", 0.3358, 0.665, 0.001], ["Si", 0.3286, 0.1632, 0.9993], ["Si", 0.498, 0.4965, 0.0011], ["Si", 0.6692, 0.8322, 0.9996], ["Si", 0.4946, 0.9968, 0.9996], ["Si", 0.666, 0.3308, 0.9997], ["Si", 0.8332, 0.6657, 0.999], ["Si", 0.8273, 0.1607, 0.9997], ["C", 0.1668, 0.6657, 0.0139], ["C", 0.3313, 0.9992, 0.0137], ["C", 0.1662, 0.1675, 0.0139], ["C", 0.3337, 0.4994, 0.0147], ["C", 0.5021, 0.8338, 0.0129], ["C", 0.4979, 0.3292, 0.013], ["C", 0.6661, 0.6652, 0.0137], ["C", 0.8326, 0.9988, 0.0137], ["C", 0.6636, 0.1633, 0.0136], ["C", 0.832, 0.499, 0.0133], ["C", 0.0002, 0.835, 0.0122], ["C", 0.9962, 0.3301, 0.0126], ["Si", 0.1666, 0.6665, 0.055], ["Si", 0.333, 0.0, 0.055], ["Si", 0.1666, 0.1666, 0.055], ["Si", 0.3334, 0.4999, 0.0554], ["Si", 0.5008, 0.8336, 0.0547], ["Si", 0.4994, 0.3322, 0.0547], ["Si", 0.6666, 0.6666, 0.0549], ["Si", 0.8332, 0.9998, 0.055], ["Si", 0.6661, 0.1659, 0.0549], ["Si", 0.8329, 0.4998, 0.0547], ["Si", 0.0, 0.8338, 0.0544], ["Si", 0.9988, 0.3323, 0.0546], ["C", 0.1667, 0.5, 0.0687], ["C", 0.3333, 0.8333, 0.0687], ["C", 0.1667, 1.0, 0.0687], ["C", 0.3333, 0.3333, 0.0687], ["C", 0.5, 0.6667, 0.0687], ["C", 0.5, 0.1667, 0.0687], ["C", 0.6667, 0.5, 0.0687], ["C", 0.8333, 0.8333, 0.0687], ["C", 0.6667, 1.0, 0.0687], ["C", 0.8333, 0.3333, 0.0687], ["C", 0.0, 0.6667, 0.0687], ["C", 0.0, 0.1667, 0.0687], ["Si", 0.1667, 0.5, 0.1101], ["Si", 0.3333, 0.8333, 0.1101], ["Si", 0.1667, 1.0, 0.1101], ["Si", 0.3333, 0.3333, 0.1101], ["Si", 0.5, 0.6667, 0.1101], ["Si", 0.5, 0.1667, 0.1101], ["Si", 0.6667, 0.5, 0.1101], ["Si", 0.8333, 0.8333, 0.1101], ["Si", 0.6667, 1.0, 0.1101], ["Si", 0.8333, 0.3333, 0.1101], ["Si", 0.0, 0.6667, 0.1101], ["Si", 0.0, 0.1667, 0.1101], ["C", 0.1667, 0.6667, 0.1239], ["C", 0.3333, 0.0, 0.1239], ["C", 0.1667, 0.1667, 0.1239], ["C", 0.3333, 0.5, 0.1239], ["C", 0.5, 0.8333, 0.1239], ["C", 0.5, 0.3333, 0.1239], ["C", 0.6667, 0.6667, 0.1239], ["C", 0.8333, 0.0, 0.1239], ["C", 0.6667, 0.1667, 0.1239], ["C", 0.8333, 0.5, 0.1239], ["C", 0.0, 0.8333, 0.1239], ["C", 0.0, 0.3333, 0.1239], ["Si", 0.1667, 0.6667, 0.1651], ["Si", 0.3333, 0.0, 0.1651], ["Si", 0.1667, 0.1667, 0.1651], ["Si", 0.3333, 0.5, 0.1651], ["Si", 0.5, 0.8333, 0.1651], ["Si", 0.5, 0.3333, 0.1651], ["Si", 0.6667, 0.6667, 0.1651], ["Si", 0.8333, 0.0, 0.1651], ["Si", 0.6667, 0.1667, 0.1651], ["Si", 0.8333, 0.5, 0.1651], ["Si", 0.0, 0.8333, 0.1651], ["Si", 0.0, 0.3333, 0.1651], ["C", 1.0, 0.5, 0.1787], ["C", 0.1667, 0.8333, 0.1787], ["C", 0.0, 0.0, 0.1787], ["C", 0.1667, 0.3333, 0.1787], ["C", 0.3333, 0.6667, 0.1787], ["C", 0.3333, 0.1667, 0.1787], ["C", 0.5, 0.5, 0.1787], ["C", 0.6667, 0.8333, 0.1787], ["C", 0.5, 1.0, 0.1787], ["C", 0.6667, 0.3333, 0.1787], ["C", 0.8333, 0.6667, 0.1787], ["C", 0.8333, 0.1667, 0.1787], ["Si", 1.0, 0.5, 0.2201], ["Si", 0.1667, 0.8333, 0.2201], ["Si", 0.0, 0.0, 0.2201], ["Si", 0.1667, 0.3333, 0.2201], ["Si", 0.3333, 0.6667, 0.2201], ["Si", 0.3333, 0.1667, 0.2201], ["Si", 0.5, 0.5, 0.2201], ["Si", 0.6667, 0.8333, 0.2201], ["Si", 0.5, 1.0, 0.2201], ["Si", 0.6667, 0.3333, 0.2201], ["Si", 0.8333, 0.6667, 0.2201], ["Si", 0.8333, 0.1667, 0.2201], ["C", 0.1667, 0.6667, 0.2339], ["C", 0.3333, 0.0, 0.2339], ["C", 0.1667, 0.1667, 0.2339], ["C", 0.3333, 0.5, 0.2339], ["C", 0.5, 0.8333, 0.2339], ["C", 0.5, 0.3333, 0.2339], ["C", 0.6667, 0.6667, 0.2339], ["C", 0.8333, 0.0, 0.2339], ["C", 0.6667, 0.1667, 0.2339], ["C", 0.8333, 0.5, 0.2339], ["C", 0.0, 0.8333, 0.2339], ["C", 0.0, 0.3333, 0.2339], ["H", 0.1667, 0.6667, 0.2573], ["H", 0.3333, 0.0, 0.2573], ["H", 0.1667, 0.1667, 0.2573], ["H", 0.3333, 0.5, 0.2573], ["H", 0.5, 0.8333, 0.2573], ["H", 0.5, 0.3333, 0.2573], ["H", 0.6667, 0.6667, 0.2573], ["H", 0.8333, 0.0, 0.2573], ["H", 0.6667, 0.1667, 0.2573], ["H", 0.8333, 0.5, 0.2573], ["H", 0.0, 0.8333, 0.2573], ["H", 0.0, 0.3333, 0.2573], ["O", 0.8234, 0.8038, 0.8049], ["Ga", 0.8341, 0.4543, 0.6676], ["O", 0.2569, 0.4436, 0.6889], ["Ga", 0.1019, 0.6845, 0.8816], ["O", 0.3946, 0.0479, 0.6839], ["O", 0.7102, 0.2814, 0.688], ["O", 0.8529, 0.9057, 0.6795], ["O", 0.3993, 0.9863, 0.7988], ["O", 0.1998, 0.5986, 0.74], ["O", 0.2396, 0.8097, 0.9109], ["O", 0.0098, 0.5316, 0.6894], ["O", 0.1807, 0.8295, 0.9638], ["O", 0.3209, 0.184, 0.7392], ["O", 0.7036, 0.2558, 0.8321], ["Ga", 0.3304, 0.323, 0.7083], ["O", 0.1812, 0.3445, 0.9652], ["O", 0.8293, 0.9065, 0.7441], ["Hf", 0.9575, 0.8131, 0.6633], ["O", 0.664, 0.8376, 0.6344], ["Ga", 0.5033, 0.6885, 0.7795], ["O", 0.6889, 0.8328, 0.9631], ["O", 0.6439, 0.9847, 0.9037], ["O", 0.2997, 0.1874, 0.814], ["O", 0.7679, 0.2663, 0.9034], ["O", 0.4669, 0.1446, 0.9159], ["Hf", 0.0916, 0.6874, 0.7238], ["Ga", 0.4902, 0.3169, 0.8996], ["O", 0.3894, 0.4603, 0.7391], ["O", 0.8285, 0.5502, 0.8118], ["Hf", 0.3648, 0.6165, 0.7172], ["O", 0.8399, 0.157, 0.6364], ["O", 0.5021, 0.7831, 0.7442], ["Ga", 0.8426, 0.7667, 0.7636], ["O", 0.5002, 0.4952, 0.9652], ["O", 0.9746, 0.762, 0.8841], ["O", 0.5308, 0.6659, 0.9121], ["Hf", 0.4848, 0.1763, 0.8219], ["O", 0.0824, 0.0863, 0.8607], ["O", 0.9171, 0.1256, 0.8031], ["Ga", 0.5286, 0.2269, 0.6674], ["O", 0.7632, 0.9852, 0.8504], ["O", 0.5137, 0.5192, 0.6358], ["O", 0.6432, 0.6304, 0.7698], ["O", 0.273, 0.8913, 0.7374], ["O", 0.6919, 0.0067, 0.6958], ["O", 0.5903, 0.108, 0.7447], ["Hf", 0.6611, 0.5738, 0.8118], ["Ga", 0.7681, 0.9396, 0.8099], ["Ga", 0.9673, 0.3344, 0.9004], ["O", 0.4824, 0.9982, 0.9634], ["O", 0.9842, 0.4854, 0.6352], ["Ga", 0.0087, 0.9451, 0.8903], ["O", 0.4941, 0.3666, 0.6858], ["O", 0.3219, 0.6705, 0.7964], ["O", 0.1027, 0.5256, 0.9054], ["O", 0.5827, 0.8762, 0.7975], ["O", 0.3386, 0.6637, 0.9652], ["O", 0.9045, 0.2571, 0.7384], ["Ga", 0.9861, 0.2679, 0.7724], ["O", 0.4915, 0.9915, 0.636], ["Hf", 0.1632, 0.5206, 0.6619], ["O", 0.4684, 0.2865, 0.8592], ["Hf", 0.1817, 0.2119, 0.9355], ["Ga", 0.7217, 0.8582, 0.7117], ["O", 0.1899, 0.1505, 0.6902], ["Hf", 0.897, 0.4344, 0.83], ["O", 0.9239, 0.2742, 0.8607], ["O", 0.9924, 0.1862, 0.917], ["O", 0.191, 0.3546, 0.8407], ["O", 0.1617, 0.3313, 0.6356], ["O", 0.7948, 0.6034, 0.6807], ["O", 0.8286, 0.8778, 0.9093], ["Ga", 0.2293, 0.4724, 0.8067], ["Ga", 0.2895, 0.9832, 0.9343], ["O", 0.7984, 0.1337, 0.9629], ["Hf", 0.3641, 0.3155, 0.7748], ["Ga", 0.8399, 0.0022, 0.9405], ["Ga", 0.2773, 0.2507, 0.8539], ["O", 0.5721, 0.682, 0.6962], ["O", 0.0278, 0.4187, 0.8011], ["Ga", 0.1812, 0.1783, 0.6513], ["O", 0.9025, 0.5139, 0.8697], ["O", 0.1766, 0.7055, 0.8453], ["Ga", 0.7369, 0.1767, 0.7177], ["O", 0.8262, 0.6655, 0.9636], ["O", 0.0262, 0.0045, 0.6346], ["Hf", 0.4484, 0.9317, 0.7601], ["O", 0.1006, 0.8494, 0.6954], ["O", 0.4682, 0.7443, 0.8546], ["O", 0.6602, 0.4918, 0.9087], ["O", 0.0083, 0.5109, 0.9643], ["Hf", 0.1811, 0.6514, 0.9425], ["O", 0.6827, 0.6501, 0.856], ["O", 0.3072, 0.656, 0.6335], ["Hf", 0.6406, 0.1571, 0.9383], ["Ga", 0.0045, 0.1831, 0.8398], ["Hf", 0.6513, 0.6351, 0.9406], ["Ga", 0.603, 0.5594, 0.6715], ["Hf", 0.692, 0.1162, 0.8681], ["O", 0.668, 0.3445, 0.6371], ["Ga", 0.793, 0.5977, 0.8787], ["O", 0.9522, 0.6938, 0.7502], ["O", 0.1643, 0.8344, 0.6369], ["O", 0.853, 0.6811, 0.6308], ["Hf", 0.374, 0.8192, 0.83], ["O", 0.2901, 0.7218, 0.6858], ["O", 0.3416, 0.18, 0.6351], ["Ga", 0.7571, 0.9931, 0.6584], ["O", 0.1554, 0.023, 0.9166], ["O", 0.4871, 0.0228, 0.8523], ["O", 0.5567, 0.352, 0.7946], ["O", 0.1783, 0.321, 0.7782], ["Ga", 0.2556, 0.0268, 0.712], ["O", 0.6675, 0.3153, 0.9641], ["O", 0.3061, 0.148, 0.9632], ["O", 0.3146, 0.3122, 0.901], ["Ga", 0.3346, 0.8803, 0.6602], ["O", 0.0005, 0.0316, 0.9636], ["O", 0.4324, 0.5101, 0.803], ["Hf", 0.6278, 0.7972, 0.8811]]}, "definitions": "The barrier for holes is the channel's valence edge less the insulator's, and that for electrons is the insulator's conduction edge less the channel's. By our own rule, the glass's valence edge passes over one filled level for every 20 anions, which in oxides usually puts it 0.2 to 0.7 eV under the highest, and with nitrogen can put it further. Its conduction edge passes over up to as many empty levels that are spread over fewer than ten atoms.", "run_times": ["r²SCAN and HSE06 on the channel's crystal (8 atoms): 8 s on 16 vCPUs (Intel Xeon).", "melt, quench and vibrations of the glass with PET-MAD, 6 runs (108 atoms): 5,828 to 6,264 s each on 4 vCPUs (AMD EPYC).", "r²SCAN relaxation of the glass in the DFT code, 6 runs (108 atoms): 236 to 1,474 s each on 16 vCPUs (AMD EPYC, Intel Xeon).", "levels of the glass in the DFT code, once with HSE06 and twice with dielectric-dependent PBE0, 6 runs (108 atoms): 441 to 980 s each on 16 vCPUs (AMD EPYC, Intel Xeon).", "melt and quench of the insulator on the channel with PET-MAD, 10 runs (288 atoms): 578 to 1,824 s each on 16 vCPUs (AMD EPYC, Intel Xeon).", "r²SCAN relaxation of the stack in the DFT code, 10 runs (384 atoms): 225 to 684 s each on 16 vCPUs (Intel Xeon)."]}